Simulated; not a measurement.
{"formula": "AuInSe2", "space_group": "P4_2/m", "property": "refractive index and optical absorption", "method": {"name": "r²SCAN+rVV10 by independent particles, moved to HSE06's gap, without excitons, local fields, phonons or spin–orbit coupling", "program": "dft", "known_error": "In our tests on 54 crystals with direct gaps over 1.2 eV, it missed the refractive index measured below the gap by 3% on average, while Abbe numbers were about a quarter too high, and absorption near the edge was often only half the measured."}, "notes": ["If p, d or f levels of Au form a band edge, spin–orbit coupling mixes them, which can shrink the spread between polarisations.", "The onsets share the error of HSE06's gap. In our tests on 150 semiconductors to which it gave 1 to 4 eV, HSE06 missed the measured gap by 0.3 eV on average, and was up to about 1 eV too narrow in ionic ones.", "Coordinates of k are in the reciprocal axes of the conventional cell.", "The remaining notes are on the crystal's structure and ground state.", "The gap in r²SCAN+rVV10 is typically 20 to 30% too narrow, by our tests."], "caution": "Some of these results are doubtful; see the notes after them.", "values": {"refractive_index_at_long_wavelengths": 2.47, "electronic_permittivity": 6.1, "refractive_index_at_589_nm": 2.64, "refractive_index_at_589_nm_by_polarisation": {"across c": 2.63, "along c": 2.66}, "birefringence_at_long_wavelengths": 0.013, "birefringence_at_589_nm": 0.033, "abbe_number": 11, "onset_of_direct_absorption_at_1_per_μm_eV": 3.38, "onset_above_band_gap_eV": 0.39, "onset_of_direct_absorption_at_10_per_μm_eV": 3.67, "direct_absorption_at_589_nm_per_μm": 0, "efficiency_of_an_ideal_solar_cell_0.5_μm_thick_by_direct_absorption_percent": 1.5}, "structure": {"cell": {"a": 5.904, "c": 6.926}, "sites": [["Au", "2c", 0, 0.5, 0], ["In", "2e", 0, 0, 0.25], ["Se", "4j", 0.2753, 0.1963, 0]], "relaxed_in": "r²SCAN+rVV10", "starting_structure": "a calculated one from the Open Quantum Materials Database"}, "ground_state": {"method": "r²SCAN+rVV10", "program": "dft", "energy_above_hull_meV_per_atom": 64, "magnetic_order": "none"}, "notes_on_the_results": {"notes": ["Every transition is moved up by 0.61 eV, which makes the least direct gap 3.37 eV, as in HSE06. The band gap in HSE06 is 2.99 eV, and without phonons nothing is absorbed between the two.", "The transition across r²SCAN+rVV10's least direct gap, at a point near k = (0.5, 0.5, 0.46), is allowed: its Kane energy 2|p|²/m is 1.40 eV, as a mean over polarisations (2.1 across c and 0.00 along c). That is summed over the 2 transitions within about 0.03 eV of the lowest. Another strong transition lies only 0.03 eV higher, and isn't counted.", "Some polarisation reaches 1 per μm at 3.37 eV, and at 3.59 eV all of them do, a spread of 0.22 eV. By axis, it is first reached at 3.37 eV across c and 3.59 eV along c.", "Up to 10 eV, the mean ε₂, smoothed by 0.1 eV, has peaks of 9.9 at 4.2 eV, 9.7 at 6.2 eV and 8.0 at 7.2 eV.", "Sunlight (AM1.5G) offers 1.9 mA/cm² above the band gap of 2.99 eV, of which a film 500 nm thick on a mirror, with no reflection at its front, absorbs 0.6 by direct transitions. With only the radiative loss of a perfect absorber with that gap, a film's efficiency would be 1.5%. With so indirect a gap a real film also absorbs with a phonon's help, as silicon does, and could be far more efficient.", "Spin–orbit coupling, which is left out, narrows the least direct gap by 0.06 eV, and may move the onsets by as much.", "The remaining notes are on the crystal's structure and ground state.", "Another structure of this formula, one from OQMD in space group I-42m, lies 49 meV per atom below the crystal."]}, "run_times": {"this_property": ["HSE06 single point with band energies (8 atoms, 54 k-points, bands at 7 k-points): 14 s on 16 vCPUs (AMD EPYC).", "r²SCAN+rVV10 single point with independent-particle optics (8 atoms, 64 k-points, 107 bands, k·p interpolation between the k-points): 57 s on 4 vCPUs (AMD EPYC).", "r²SCAN+rVV10 single point with independent-particle optics (8 atoms, 64 k-points, 1 k-point for the optics, 19 empty bands): 20 s on 4 vCPUs (AMD EPYC).", "Together these used 8.9 vCPU-minutes."]}}